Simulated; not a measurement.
{"series": "Crystals in P-62m with 3 La, 1+2 Pd and 3 X in the primitive cell: Hall coefficients", "what_changes": "the element X, and at times its site or the structure's type", "about": "These values are gathered from the members' own records, and the series may have further members that aren't given here. A pair of members is compared in the methods that have both. The methods disagree on it if two put it in opposite orders, each by more than any stated margin, and it's otherwise too close to tell if one is within that margin. Signs are counted likewise. A percentage is null where the mean size is within the margin. Agreement between methods doesn't show that they're right.", "quantities": [{"quantity": "the mean weak-field Hall coefficient at 295 K, for equal mean free paths, in 1e-10 m³/C", "methods_and_checks": ["Plane-wave PAW DFT, on perfect crystals at zero pressure, some of which may really be disordered, or stable only at another pressure or temperature. The main method is r²SCAN. Every method takes the main one's 0 K lattice. The transport is semiclassical, and the scattering isn't calculated: all states are assumed to have equal paths. The mean is a third of the Hall tensor's trace, and is negative for electrons. Our Hall coefficients missed their lab check, which was fixed beforehand for equal paths. In 15 nonmagnetic compounds at room temperature, two of them silicides and none an aluminide, the main method's differed from the measured ones by a median 59%, with one sign wrong, and 5 of 14 elements' signs were wrong too. For equal times the compounds' differed by 57%, with no sign wrong. With the phonons' own scattering they differed by 39%, with no sign wrong, in the 14 that gave a value. Most of the measurements are of films or were read off figures, and three doubtful ones were left out. Other studies of three of our worst misses, which we looked for only afterwards, differ from those used by up to tenfold and lie nearer to ours, so these figures may overstate our errors up to twofold."], "members": [{"member": "LaPdCd (P-62m)", "note": "In HSE06 the program warned of a possible lower state, with a gap or unpaired spins, though true metals can get that warning too. None was searched for.", "r²SCAN": -1.34, "PBEsol": -1.69, "LAK": -1.35, "HSE06": -1.34, "r²SCAN with spin–orbit coupling": -0.935}, {"member": "LaPdSn (P-62m)", "note": "In r²SCAN its ρλ differs 3-fold between directions, so a polycrystal's Hall coefficient can lie far from this mean.", "r²SCAN": -10.8, "PBEsol": -8.75, "LAK": -11.2, "HSE06": -8.77, "r²SCAN with spin–orbit coupling": -10.6}, {"member": "LaPdHg (P-62m)", "note": "In r²SCAN its bands' parts of the mean Hall coefficient for equal paths nearly cancel, so unequal scattering could change even its sign. In PBEsol the Hall tensor's terms change sharply with energy, which our row of energies may not resolve, so at 295 K it may be 10% off or more.", "r²SCAN": -0.709, "PBEsol": -1.06, "LAK": -0.426, "HSE06": -0.214, "r²SCAN with spin–orbit coupling": 1.58}, {"member": "LaPdTl (P-62m)", "note": "In HSE06 the program warned of a possible lower state, with a gap or unpaired spins, though true metals can get that warning too. None was searched for. In r²SCAN its ρλ differs 2.1-fold between directions, so a polycrystal's Hall coefficient can lie far from this mean.", "r²SCAN": 4.9, "PBEsol": 4.91, "LAK": 4.75, "HSE06": 4.71, "r²SCAN with spin–orbit coupling": 5.34}, {"member": "LaPdPb (P-62m)", "note": "In r²SCAN its bands' parts of the mean Hall coefficient for equal paths nearly cancel, so unequal scattering could change even its sign. In r²SCAN its ρλ differs 2.4-fold between directions, so a polycrystal's Hall coefficient can lie far from this mean.", "r²SCAN": -5.33, "PBEsol": -3.94, "LAK": -4.33, "HSE06": -2.85, "r²SCAN with spin–orbit coupling": -5.37}], "agreement": {"margin": 0.05, "all methods": {"on_each_member's_sign": {"agree": 4, "disagree": 1}, "on_each_pair's_order": {"agree": 10, "disagree": 0}}, "PBEsol against r²SCAN": {"on_each_member's_sign": {"agree": 5, "disagree": 0}, "on_each_pair's_order": {"agree": 10, "disagree": 0}, "mean_difference": 0.55, "mean_absolute_difference_as_percent_of_the_mean_size": 18.0, "mean_absolute_difference_in_changes_between_members_as_percent_of_their_mean_size": 18.2}, "LAK against r²SCAN": {"on_each_member's_sign": {"agree": 5, "disagree": 0}, "on_each_pair's_order": {"agree": 10, "disagree": 0}, "mean_difference": 0.145, "mean_absolute_difference_as_percent_of_the_mean_size": 8.0, "mean_absolute_difference_in_changes_between_members_as_percent_of_their_mean_size": 9.0}, "HSE06 against r²SCAN": {"on_each_member's_sign": {"agree": 5, "disagree": 0}, "on_each_pair's_order": {"agree": 10, "disagree": 0}, "mean_difference": 0.963, "mean_absolute_difference_as_percent_of_the_mean_size": 22.5, "mean_absolute_difference_in_changes_between_members_as_percent_of_their_mean_size": 20.5}, "r²SCAN with spin–orbit coupling against r²SCAN": {"on_each_member's_sign": {"agree": 4, "disagree": 1}, "on_each_pair's_order": {"agree": 10, "disagree": 0}, "mean_difference": 0.659, "mean_absolute_difference_as_percent_of_the_mean_size": 14.6, "mean_absolute_difference_in_changes_between_members_as_percent_of_their_mean_size": 13.6}}}, {"quantity": "the mean weak-field Hall coefficient at 295 K, for equal relaxation times, in 1e-10 m³/C", "methods_and_checks": ["Plane-wave PAW DFT, on perfect crystals at zero pressure, some of which may really be disordered, or stable only at another pressure or temperature. The main method is r²SCAN. Every method takes the main one's 0 K lattice. The transport is semiclassical, and the scattering isn't calculated: all states are assumed to have equal times. The mean is a third of the Hall tensor's trace, and is negative for electrons. Our Hall coefficients missed their lab check, which was fixed beforehand for equal paths. In 15 nonmagnetic compounds at room temperature, two of them silicides and none an aluminide, the main method's differed from the measured ones by a median 59%, with one sign wrong, and 5 of 14 elements' signs were wrong too. For equal times the compounds' differed by 57%, with no sign wrong. With the phonons' own scattering they differed by 39%, with no sign wrong, in the 14 that gave a value. Most of the measurements are of films or were read off figures, and three doubtful ones were left out. Other studies of three of our worst misses, which we looked for only afterwards, differ from those used by up to tenfold and lie nearer to ours, so these figures may overstate our errors up to twofold."], "members": [{"member": "LaPdCd (P-62m)", "note": "In HSE06 the program warned of a possible lower state, with a gap or unpaired spins, though true metals can get that warning too. None was searched for.", "r²SCAN": -3.08, "PBEsol": -3.27, "LAK": -3.37, "HSE06": -3.63, "r²SCAN with spin–orbit coupling": -2.8}, {"member": "LaPdSn (P-62m)", "note": "In r²SCAN its ρλ differs 3-fold between directions, so a polycrystal's Hall coefficient can lie far from this mean.", "r²SCAN": -3.63, "PBEsol": -4.89, "LAK": -3.71, "HSE06": -2.32, "r²SCAN with spin–orbit coupling": -3.32}, {"member": "LaPdHg (P-62m)", "note": "In r²SCAN its bands' parts of the mean Hall coefficient for equal paths nearly cancel, so unequal scattering could change even its sign. In PBEsol the Hall tensor's terms change sharply with energy, which our row of energies may not resolve, so at 295 K it may be 10% off or more.", "r²SCAN": -1.92, "PBEsol": -2.06, "LAK": -1.95, "HSE06": -2.54, "r²SCAN with spin–orbit coupling": -0.465}, {"member": "LaPdTl (P-62m)", "note": "In HSE06 the program warned of a possible lower state, with a gap or unpaired spins, though true metals can get that warning too. None was searched for. In r²SCAN its ρλ differs 2.1-fold between directions, so a polycrystal's Hall coefficient can lie far from this mean.", "r²SCAN": 6.65, "PBEsol": 7.23, "LAK": 5.06, "HSE06": 4.9, "r²SCAN with spin–orbit coupling": 7.69}, {"member": "LaPdPb (P-62m)", "note": "In r²SCAN its bands' parts of the mean Hall coefficient for equal paths nearly cancel, so unequal scattering could change even its sign. In r²SCAN its ρλ differs 2.4-fold between directions, so a polycrystal's Hall coefficient can lie far from this mean.", "r²SCAN": -2.46, "PBEsol": -2.13, "LAK": -1.64, "HSE06": -0.04, "r²SCAN with spin–orbit coupling": -0.182}], "agreement": {"margin": 0.05, "all methods": {"on_each_member's_sign": {"agree": 4, "disagree": 0, "too_close_to_tell": 1}, "on_each_pair's_order": {"agree": 7, "disagree": 3}}, "PBEsol against r²SCAN": {"on_each_member's_sign": {"agree": 5, "disagree": 0}, "on_each_pair's_order": {"agree": 10, "disagree": 0}, "mean_difference": -0.136, "mean_absolute_difference_as_percent_of_the_mean_size": 14.1, "mean_absolute_difference_in_changes_between_members_as_percent_of_their_mean_size": 19.3}, "LAK against r²SCAN": {"on_each_member's_sign": {"agree": 5, "disagree": 0}, "on_each_pair's_order": {"agree": 9, "disagree": 1}, "mean_difference": -0.234, "mean_absolute_difference_as_percent_of_the_mean_size": 15.8, "mean_absolute_difference_in_changes_between_members_as_percent_of_their_mean_size": 23.4}, "HSE06 against r²SCAN": {"on_each_member's_sign": {"agree": 4, "disagree": 0, "too_close_to_tell": 1}, "on_each_pair's_order": {"agree": 7, "disagree": 3}, "mean_difference": 0.162, "mean_absolute_difference_as_percent_of_the_mean_size": 37.5, "mean_absolute_difference_in_changes_between_members_as_percent_of_their_mean_size": 47.3}, "r²SCAN with spin–orbit coupling against r²SCAN": {"on_each_member's_sign": {"agree": 5, "disagree": 0}, "on_each_pair's_order": {"agree": 9, "disagree": 1}, "mean_difference": 1.07, "mean_absolute_difference_as_percent_of_the_mean_size": 30.2, "mean_absolute_difference_in_changes_between_members_as_percent_of_their_mean_size": 23.7}}}, {"quantity": "the transverse magnetoresistance at 295 K, in 10 T and for a path of 10 nm, in %", "methods_and_checks": ["Plane-wave PAW DFT, on perfect crystals at zero pressure, some of which may really be disordered, or stable only at another pressure or temperature. The main method is r²SCAN. Every method takes the main one's 0 K lattice. The transport is semiclassical, and the scattering isn't calculated: all states are assumed to have equal paths. It's a mean over three axes at right angles, and has no lab check."], "members": [{"member": "LaPdCd (P-62m)", "note": "In HSE06 the program warned of a possible lower state, with a gap or unpaired spins, though true metals can get that warning too. None was searched for.", "r²SCAN": 3.2, "PBEsol": 3.2, "LAK": 3.1, "HSE06": 3.2, "r²SCAN with spin–orbit coupling": 3.0}, {"member": "LaPdSn (P-62m)", "r²SCAN": 1.0, "PBEsol": 0.92, "LAK": 1.1, "HSE06": 0.96, "r²SCAN with spin–orbit coupling": 0.96}, {"member": "LaPdHg (P-62m)", "r²SCAN": 2.8, "PBEsol": 2.9, "LAK": 2.8, "HSE06": 2.9, "r²SCAN with spin–orbit coupling": 2.9}, {"member": "LaPdTl (P-62m)", "note": "In HSE06 the program warned of a possible lower state, with a gap or unpaired spins, though true metals can get that warning too. None was searched for.", "r²SCAN": 2.3, "PBEsol": 2.5, "LAK": 2.2, "HSE06": 2.3, "r²SCAN with spin–orbit coupling": 2.7}, {"member": "LaPdPb (P-62m)", "r²SCAN": 0.99, "PBEsol": 1.0, "LAK": 0.94, "HSE06": 0.96, "r²SCAN with spin–orbit coupling": 0.95}], "agreement": {"margin": 0.01, "all methods": {"on_each_member's_sign": {"agree": 5, "disagree": 0}, "on_each_pair's_order": {"agree": 9, "disagree": 1}}, "PBEsol against r²SCAN": {"on_each_member's_sign": {"agree": 5, "disagree": 0}, "on_each_pair's_order": {"agree": 9, "disagree": 0, "too_close_to_tell": 1}, "mean_difference": 0.046, "mean_absolute_difference_as_percent_of_the_mean_size": 3.8, "mean_absolute_difference_in_changes_between_members_as_percent_of_their_mean_size": 10.6}, "LAK against r²SCAN": {"on_each_member's_sign": {"agree": 5, "disagree": 0}, "on_each_pair's_order": {"agree": 9, "disagree": 0, "too_close_to_tell": 1}, "mean_difference": -0.03, "mean_absolute_difference_as_percent_of_the_mean_size": 3.4, "mean_absolute_difference_in_changes_between_members_as_percent_of_their_mean_size": 8.0}, "HSE06 against r²SCAN": {"on_each_member's_sign": {"agree": 5, "disagree": 0}, "on_each_pair's_order": {"agree": 9, "disagree": 0, "too_close_to_tell": 1}, "mean_difference": 0.006, "mean_absolute_difference_as_percent_of_the_mean_size": 1.7, "mean_absolute_difference_in_changes_between_members_as_percent_of_their_mean_size": 5.0}, "r²SCAN with spin–orbit coupling against r²SCAN": {"on_each_member's_sign": {"agree": 5, "disagree": 0}, "on_each_pair's_order": {"agree": 9, "disagree": 0, "too_close_to_tell": 1}, "mean_difference": 0.044, "mean_absolute_difference_as_percent_of_the_mean_size": 7.6, "mean_absolute_difference_in_changes_between_members_as_percent_of_their_mean_size": 21.5}}}]}